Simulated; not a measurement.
{"formula": "LaYCu2O2S2", "space_group": "P4mm", "property": "electric field gradients and quadrupole couplings", "method": {"name": "r²SCAN", "program": "dft", "known_error": "In our tests on 74 crystals, 83 quadrupole couplings of various elements lay typically 10% from the measured ones, and within 25% four times in five, though small ones can be far off."}, "notes": ["The gradients are for atoms at rest. Vzz is the tensor's principal value of largest size. A coupling is the size of eQVzz/h, for the isotope's tabulated quadrupole moment Q (Stone, IAEA, INDC(NDS)-0833, 2021). A site's number counts its element's sites in the structure's order.", "The remaining notes are on the crystal's structure and ground state.", "r²SCAN binds monovalent Cu in oxides too weakly against divalent Cu and the metal, by about 0.1 eV for each Cu atom in our test against measurement. So it makes Cu₂O unstable against CuO and Cu, though the real one is stable.", "r²SCAN puts Cu's and Ag's filled d levels too high, so such a compound's gap is typically 0.6 to 1.1 eV too narrow, and can close."], "values": {"sites": {"La": {"Vzz_1e21_V_per_m2": 2.9, "asymmetry": 0.0, "isotope": "139La", "quadrupole_coupling_size_MHz": 14.4, "highest_NQR_line_MHz": 3.09}, "Y": {"Vzz_1e21_V_per_m2": 8.61, "asymmetry": 0.0}, "Cu": {"Vzz_1e21_V_per_m2": -1.08, "asymmetry": 0.36, "Vzz_axis": "at right angles to c", "isotope": "63Cu", "quadrupole_coupling_size_MHz": 5.72, "highest_NQR_line_MHz": 2.92}, "O": {"Vzz_1e21_V_per_m2": -1.48, "asymmetry": 0.38, "isotope": "17O", "quadrupole_coupling_size_MHz": 0.918, "highest_NQR_line_MHz": 0.268}, "S1": {"Vzz_1e21_V_per_m2": -2.37, "asymmetry": 0.0, "isotope": "33S", "quadrupole_coupling_size_MHz": 3.97, "highest_NQR_line_MHz": 1.99}, "S2": {"Vzz_1e21_V_per_m2": 0.28, "asymmetry": 0.0, "isotope": "33S", "quadrupole_coupling_size_MHz": 0.469, "highest_NQR_line_MHz": 0.234}}}, "structure": {"cell": {"a": 3.898, "c": 8.435}, "sites": [["La", "1a", 0, 0, 0], ["Y", "1b", 0.5, 0.5, 0.285], ["Cu", "2c", 0.5, 0, 0.6387], ["O", "2c", 0.5, 0, 0.1568], ["S", "1a", 0, 0, 0.4778], ["S", "1b", 0.5, 0.5, 0.8089]], "relaxed_in": "r²SCAN", "starting_structure": "a calculated one from the Open Quantum Materials Database"}, "ground_state": {"method": "r²SCAN", "program": "dft", "energy_above_hull_meV_per_atom": 29, "magnetic_order": "none"}, "notes_on_the_results": {"notes": ["By Löwdin's projections, Cu's d orbitals hold 9.82 electrons, and dxy + dx²−y² − (dxz + dyz)/2 − dz² is 0.00, with z along the axis of Vzz. These counts move charge from anions to cations, so they compare only between sites with like neighbours, and to about 0.03 electron. A positive imbalance makes Vzz more positive, but uneven p orbitals, which aren't counted, often outweigh it."]}, "run_times": {"this_property": ["r²SCAN single point with electric field gradients (8 atoms, 294 k-points): 14 s on 4 vCPUs (AMD EPYC).", "r²SCAN single point (8 atoms, 294 k-points): 15 s on 4 vCPUs (AMD EPYC).", "Together these used 1.9 vCPU-minutes."]}}